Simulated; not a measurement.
{"formula": "Ta4Co2C", "space_group": "Fd-3m", "property": "electric field gradients and quadrupole couplings", "method": {"name": "r²SCAN", "program": "dft", "known_error": "In our tests on 74 crystals, none a known magnet or with a U, 83 quadrupole couplings lay typically 10% from the measured ones, but small ones can be far off, and in four salts with nearly degenerate d orbitals Fe's Mössbauer splittings were mostly 1.6 to 3 times too large."}, "notes": ["The gradients are for atoms at rest. Vzz is the tensor's principal value of largest size. A coupling is the size of eQVzz/h, for the isotope's tabulated quadrupole moment Q (Stone, IAEA, INDC(NDS)-0833, 2021). A site's number counts its element's sites in the structure's order.", "Spin–orbit coupling is left out, which can move the gradients at and beside Ta. In our tests it moved some heavy elements' by next to nothing, and Bi's in Bi₂Se₃ by over half.", "The gradients are those of the magnetic state, whose order, uneven filling of the orbitals or slight distortion can give a site a gradient or an asymmetry that the structure's symmetry forbids. Where it makes a site's atoms differ, the largest is given. An NQR line leaves out the hyperfine field of that order, which would split it.", "The remaining notes are on the crystal's structure and ground state.", "r²SCAN puts the magnetic metals Cr, Fe and Co too low in energy beside many of their compounds, so one that has been made can seem unstable, most of all where that element is among its competing phases.", "r²SCAN can give a metal moments that are too large, or that the real one lacks, and can choose the wrong order."], "caution": "Some of these results are doubtful; see the notes after them.", "structure": {"origin_choice": 2, "cell": {"a": 11.626}, "sites": [["Ta", "16c", 0, 0, 0], ["Ta", "48f", 0.4389, 0.125, 0.125], ["Co", "32e", 0.2074, 0.2074, 0.2074], ["C", "16d", 0.5, 0.5, 0.5]], "relaxed_in": "r²SCAN", "starting_structure": "a calculated one from the Materials Project"}, "values": {"sites": {"Ta1": {"Vzz_1e21_V_per_m2": 1.61, "asymmetry": 0.0, "isotope": "181Ta", "quadrupole_coupling_size_MHz": 123, "highest_NQR_line_MHz": 26.4}, "Ta2": {"Vzz_1e21_V_per_m2": -21.0, "asymmetry": 0.22, "isotope": "181Ta", "quadrupole_coupling_size_MHz": 1612, "highest_NQR_line_MHz": 344}, "Co": {"Vzz_1e21_V_per_m2": 1.94, "asymmetry": 0.0, "Vzz_axis": "along ⟨111⟩", "isotope": "59Co", "quadrupole_coupling_size_MHz": 19.7, "highest_NQR_line_MHz": 4.21}, "C": {"Vzz_1e21_V_per_m2": -0.09, "asymmetry": 0.0}}}, "ground_state": {"method": "r²SCAN", "program": "dft", "energy_above_hull_meV_per_atom": 22, "magnetic_order": "ferromagnetic"}, "notes_on_the_results": {"notes": ["Among the atoms of Co, Vzz lies along 4 different directions.", "By Löwdin's projections, Co's d orbitals hold 7.75 electrons, and dxy + dx²−y² − (dxz + dyz)/2 − dz² is +0.08, with z along the axis of Vzz. These counts move charge from anions to cations, so they compare only between sites with like neighbours, and to about 0.03 electron. A positive imbalance makes Vzz more positive, but uneven p orbitals, which aren't counted, often outweigh it.", "At Ta1, Ta2 and C, a coarser mesh of k-points may change the gradient by up to a quarter, or by 0.04 × 10²¹ V/m² where it is small."]}, "run_times": {"this_property": ["r²SCAN single point with electric field gradients, 2 runs (28 atoms, spin-polarised): 26 s (5×5×5 k-mesh) and 45 s (7×7×7 k-mesh) on 16 vCPUs (AMD EPYC).", "r²SCAN single point (28 atoms, 6×6×6 k-mesh, spin-polarised): 48 s on 16 vCPUs (AMD EPYC).", "Together these used 32 vCPU-minutes."]}}